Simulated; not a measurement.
{"formula": "LaCoC", "space_group": "P2_1/c", "property": "optical response and colour of a metal", "method": {"name": "r²SCAN", "program": "dft", "known_error": "In our tests on 21 metals, its reflectance near 633 nm missed the measured one by 4 percentage points in the median, but by 19 to 28 in copper, TiN and AuAl₂, and in an earlier test by 38 in VN."}, "notes": ["The spectrum is that of independent particles, without local fields or spin–orbit coupling. The free electrons' damping isn't calculated, but taken as 0.1 eV. The transitions between bands are smeared by 0.1 eV, and their lifetimes, which would smooth peaks and dips, are left out.", "A reflectance is a flat surface's at normal incidence, and the colour is that of its mirror reflection in daylight. They and ε are means over polarisations. The film is free-standing and has that mean ε, and the sunlight is AM1.5G. The sphere is far smaller than the wavelength, and a value for a range is a mean over photon energy.", "r²SCAN misplaces the f levels of La, so the transitions from or to them are unreliable.", "The remaining notes are on the crystal's structure and ground state.", "r²SCAN puts the magnetic metals Cr, Fe and Co too low in energy beside many of their compounds, so one that has been made can seem unstable, most of all where that element is among its competing phases."], "caution": "Some of these results are doubtful; see the notes after them.", "values": {"unscreened_plasma_energy_of_free_electrons_eV": null, "polarisation_of_plasmon_and_onset": "none, as they are those of the mean ε", "lowest_plasmon_eV": null, "interband_onset_eV": null, "reflectance_percent": {"450 nm": 50, "550 nm": 52, "633 nm": 53, "650 nm": 53}, "permittivity_at_633_nm": {"ε1": 8.7, "ε2": 24}, "interband_ε2": {"0.5 eV": 33, "0.75 eV": 26, "1 eV": 26, "1.25 eV": 24, "1.5 eV": 28, "2 eV": 24, "3 eV": 14, "5 eV": 9.1}, "colour_CIELAB": {"L*": 77, "a*": 0, "b*": 2, "C*": 2}, "sunlight_absorbed_by_an_opaque_piece_percent": 48, "daylight_through_a_10_nm_film_percent": 21, "width_of_hyperbolic_range_eV": 0.0, "absorption_of_a_small_sphere_in_water_um2_per_um3": {"400 to 700 nm": 13, "700 to 1350 nm": 3.2}, "mean_interband_ε2_from_800_to_2500_nm": 26}, "structure": {"cell": {"a": 5.335, "b": 6.248, "c": 6.501, "beta": 120.38}, "sites": [["La", "4e", 0.1656, 0.042, 0.3387], ["Co", "4e", 0.4393, 0.6197, 0.6016], ["C", "4e", 0.4468, 0.6697, 0.3114]], "relaxed_in": "r²SCAN", "starting_structure": "a calculated one from the Alexandria database"}, "ground_state": {"method": "r²SCAN", "program": "dft", "energy_above_hull_meV_per_atom": 25, "magnetic_order": "none"}, "notes_on_the_results": {"notes": ["In this method it is a semimetal, whose few free carriers depend on how the Fermi level is smeared. Their plasma energy comes out about 0.9 eV (1.0 along b, 1.0 at 19° from c and 0.6 at 50° from a), which is too rough to count as a value, and the plasmon gets none either.", "Up to 8 eV, the mean ε₂ of the transitions between bands has local peaks of 34 at 0.5 eV and 28 at 1.4 eV. It is already over 1 at 0.3 eV, the lowest energy that is looked at, so no onset is given.", "At 633 nm, by axis, ε is 1.7 + 30i along b, 5.2 + 20i at 29° from a and 19 + 23i at 60° from c. Depending on the polarisation, the reflectance runs from 48 to 59%, a contrast of 11 points.", "The absorption of a small sphere of it in water has no strong, clear peak between 0.5 and 5 eV, but rises to 48 μm² per μm³ by 5 eV. The sphere's plasmon needs ε₁ near −3.5 and a small ε₂.", "From 3.54 eV to 5.02 eV, ε₁ is negative for one polarisation and positive for another, and that is the widest of several such stretches. But to count as hyperbolic it has to be larger in size than ε₂ in both, and no such range is 0.05 eV wide. Within that stretch it comes nearest at 4.24 eV, where ε is −1.7 + 9.9i at 12° from c and 3.1 + 10i at 18° from a.", "The remaining notes are on the crystal's structure and ground state.", "The ground state's bands, in r²SCAN, touch or overlap only slightly, and that functional can close a real gap."]}, "run_times": {"this_property": ["r²SCAN single point with independent-particle optics (12 atoms, 336 k-points, 189 bands, k·p interpolation between the k-points): 73 s on 16 vCPUs (AMD EPYC)."]}}